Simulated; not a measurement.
{"formula": "BaIrPdGe2", "space_group": "I-4m2", "property": "Bader charges", "method": {"name": "r²SCAN, with Bader's analysis of the density", "program": "our DFT code", "known_error": "In our tests on over 100 crystals, our DFT code's and VASP's mean charges of an element differed by 0.01 e in the median, and by about 0.3 e at most, in perchlorates, where our DFT code's match a calculation with all the electrons."}, "notes": ["A Bader charge is not an oxidation state: in a salt it's usually smaller, and in an alloy it also counts how the atoms share the space.", "Our own script averages the atoms' charges, and gives any maximum of the density on a bond between two like atoms of a non-metal or metalloid to those atoms.", "Electrons between the atoms, as in an electride, count as an atom's unless the density has a maximum there.", "The values leave out spin–orbit coupling."], "values": {"mean_charges_e": {"Ba": 1.31, "Ir": -0.8, "Pd": -0.41, "Ge": -0.05}, "mean_basin_volumes_Å3": {"Ba": 26.9, "Ir": 22.9, "Pd": 19.0, "Ge": 20.8}}, "structure": {"cell": {"a": 4.137, "c": 12.901}, "sites": [["Ba", "2a", 0, 0, 0], ["Ir", "2c", 0, 0.5, 0.25], ["Pd", "2d", 0, 0.5, 0.75], ["Ge", "4e", 0, 0, 0.3544]], "relaxed_in": "r²SCAN", "starting_structure": "a calculated one from the Alexandria database"}, "ground_state": {"method": "r²SCAN", "program": "our DFT code", "energy_above_hull_meV_per_atom": 47, "magnetic_order": "none"}, "run_times": {"this_property": ["Our DFT code, r²SCAN single point with Bader charges (5 atoms, 800 k-points): 23 s on 4 vCPUs (Intel Xeon)."]}}